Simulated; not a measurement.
{"formula": "Ag7Ga2", "space_group": "P-31m", "property": "orbital make-up of the electronic states", "method": {"name": "r²SCAN, with Löwdin's projections of the states", "program": "our DFT code", "known_error": "In our tests on 61 crystals, our DFT code and VASP agreed within 0.05 eV on a centre and 1 point on a share nine times in ten, but another choice of orbitals often changes a share by 10 to 60% of itself, and typically moves a centre by 0.1 eV, or by 0.3 for an early metal's d and 0.7 for a metal's p."}, "notes": ["Our DFT code projects the states on free atoms' orbitals, made orthogonal by Löwdin's method, and our own script averages over energy, so counts and shares are approximate.", "A shell's centre is the mean energy of the middle 80% of its filled states, over all its element's atoms, and its marks are the means around their 10% and 90% points. Its count includes its share of the bonds, so a formally empty shell has one too.", "Energies are from the Fermi level, and states are counted down to −12 eV, or −17 for Ga 4s and Ga 4p. A shell may have gaps between its marks, so its centre is a mean and needn't be a level. Weight in a distant band can pull a mark far out, and the centre too.", "Densities of states are of both spins, and are converged to about 5%, except beside narrow peaks and in dips. Those at the Fermi level are averaged over about 0.1 eV, so beside a steep edge they take in its tail.", "The rest of the states lies in shells that aren't named, such as most elements' outer s, or in no orbital, as between the atoms. Most metals' empty p shells aren't projected on, so their neighbours' counts and shares take in part of that weight."], "structure": {"cell": {"a": 5.035, "c": 7}, "sites": [["Ag", "1a", 0, 0, 0], ["Ag", "6k", 0.3366, 0, 0.3308], ["Ga", "2c", "1/3", "2/3", 0]], "relaxed_in": "r²SCAN", "starting_structure": "a calculated one from the Alexandria database"}, "values": {"filled_shells": {"Ag 4d": {"electrons_per_atom": 9.8, "centre_eV": -4.98, "lower_mark_eV": -6.3, "upper_mark_eV": -3.6}, "Ga 4s": {"electrons_per_atom": 1.4, "centre_eV": -6.11, "lower_mark_eV": -9.4, "upper_mark_eV": -1.2}, "Ga 4p": {"electrons_per_atom": 2.4, "centre_eV": -3.76, "lower_mark_eV": -7.6, "upper_mark_eV": -0.5}}, "states_at_the_fermi_level_per_eV_per_atom": 0.29, "mean_states_per_eV_per_atom_in_ranges_from_the_fermi_level": {"−1.5 to 0 eV": 0.27, "−0.3 to 0 eV": 0.28, "0 to 0.3 eV": 0.29, "0 to 1.5 eV": 0.26}, "shares_at_the_fermi_level_percent": {"Ga 4p": 39, "Ag 4d": 13, "Ga 4s": 9, "the rest": 39}, "states_at_the_fermi_level_per_eV_per_atom_of_its_element": {"Ag 4d": 0.05, "Ga 4s": 0.11, "Ga 4p": 0.52}}, "ground_state": {"method": "r²SCAN", "program": "our DFT code", "energy_above_hull_meV_per_atom": 31, "magnetic_order": "none"}, "notes_on_the_results": {"notes": ["Within 1.5 eV of the Fermi level the density of states, per eV and atom and averaged over about 0.1 eV, is highest (0.32) at +0.10 eV. Within 1.5 eV of the Fermi level it is lowest (0.21) at −1.45 eV.", "The remaining notes are on the crystal's structure and ground state.", "The crystal lies 31 meV per atom above another structure of this formula, one built by analogy in space group P-62m."]}, "run_times": {"this_property": ["Our DFT code, r²SCAN single point with density of states (9 atoms, 320 k-points, 2,250-point k-mesh for the density of states): 17 s on 16 vCPUs (AMD EPYC)."]}}